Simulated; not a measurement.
{"formula": "Ti3CuC", "space_group": "Pm-3m", "property": "optical response and colour of a metal", "method": {"name": "r²SCAN", "program": "dft", "known_error": "In our tests on 21 metals, its reflectance near 633 nm missed the measured one by 4 percentage points in the median, but by 19 to 28 in copper, TiN and AuAl₂, and in an earlier test by 38 in VN."}, "notes": ["The spectrum is that of independent particles, without local fields or spin–orbit coupling. The free electrons' damping isn't calculated, but taken as 0.1 eV. The transitions between bands are smeared by 0.1 eV, and their lifetimes, which would smooth peaks and dips, are left out.", "A reflectance is a flat surface's at normal incidence, and the colour is that of its mirror reflection in daylight. They and ε are means over polarisations. The film is free-standing and has that mean ε, and the sunlight is AM1.5G. The sphere is far smaller than the wavelength, and a value for a range is a mean over photon energy. The dip is the lowest clear local minimum from 390 to 750 nm, and its place is only rough.", "r²SCAN puts the filled d bands of Cu too high, so any transitions from them begin too low, in a true metal by some tenths of an eV.", "The lowest plasmon is taken as the first energy at which ε₁ rises through zero with an ε₂ under 2, or under 5 if that zero is sharp. The strongest peak of energy loss can lie far higher. Over 8 eV ε₁ often grazes zero, so the plasmon can be many eV wide, and another zero could have counted. Its energy hasn't been tested against measurement."], "values": {"unscreened_plasma_energy_of_free_electrons_eV": 2.88, "lowest_plasmon_eV": 15.4, "interband_onset_eV": null, "reflectance_percent": {"450 nm": 46, "550 nm": 58, "633 nm": 50, "650 nm": 47}, "permittivity_at_633_nm": {"ε1": 16, "ε2": 21}, "dip_in_reflectance": {"wavelength_nm": 450, "reflectance_percent": 46}, "interband_ε2": {"0.5 eV": 9.0, "0.75 eV": 19, "1 eV": 24, "1.25 eV": 20, "1.5 eV": 20, "2 eV": 25, "3 eV": 15, "5 eV": 8.4}, "colour_CIELAB": {"L*": 79, "a*": -3, "b*": 6, "C*": 7}, "sunlight_absorbed_by_an_opaque_piece_percent": 49, "daylight_through_a_10_nm_film_percent": 18, "absorption_of_a_small_sphere_in_water_um2_per_um3": {"400 to 700 nm": 13, "700 to 1350 nm": 4.2}, "mean_interband_ε2_from_800_to_2500_nm": 19}, "structure": {"cell": {"a": 4.122}, "sites": [["Ti", "3c", 0, 0.5, 0.5], ["Cu", "1a", 0, 0, 0], ["C", "1b", 0.5, 0.5, 0.5]], "relaxed_in": "r²SCAN", "starting_structure": "a calculated one from the Alexandria database"}, "ground_state": {"method": "r²SCAN", "program": "dft", "energy_above_hull_meV_per_atom": 86, "magnetic_order": "none"}, "notes_on_the_results": {"notes": ["The mean ε₁ first rises through zero at 0.50 eV, but with an ε₂ of 15 that is too damped to count as a plasmon. The lowest zero that is sharp, or has little loss, is the plasmon at 15.40 eV.", "Up to 8 eV, the mean ε₂ of the transitions between bands has local peaks of 24 at 1.0 eV, 32 at 2.1 eV, 12 at 4.2 eV and 13 at 5.8 eV. It is already over 1 at 0.3 eV, the lowest energy that is looked at, so no onset is given. A clear window, in which it stays under 1 just above the plasmon, is looked for only where the plasmon lies under 5 eV.", "Between 0.5 and 5 eV, a small sphere of it in water absorbs with its most prominent peak at 3.21 eV, where its cross-section for each volume is 33 μm² per μm³ and ε is −0.94 + 9.7i. By 5 eV that cross-section has risen further, to 52. The sphere's plasmon needs ε₁ near −3.5 and a small ε₂."]}, "run_times": {"this_property": ["r²SCAN single point with independent-particle optics (5 atoms, 864 k-points, 69 bands, k·p interpolation between the k-points): 32 s on 4 vCPUs (Intel Xeon)."]}}